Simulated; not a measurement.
{"formula": "YScAg2", "space_group": "Fm-3m", "property": "plasma frequency and Fermi velocity", "method": {"name": "r²SCAN", "program": "The DFT code and BoltzTraP2 26.3.1", "known_error": "In our tests on 28 metals, its plasma frequencies missed the measured ones by 13% in the median and were mostly too high, most of all in the magnets Fe and FeSn, at 1.7 and 2.6 times the measured."}, "notes": ["BoltzTraP2 interpolated the bands from 511 irreducible k-points. The sums over the Fermi surface are at 300 K, without spin–orbit coupling. The plasma frequency is Drude's, unscreened. All electrons are taken to have one mean free path λ, which isn't calculated. Correlations that make electrons heavier are left out."], "caution": "The crystal's structure or ground state is in some doubt; see the notes after the results.", "values": {"plasma_frequency_eV": 4.73, "rms_fermi_velocity_1e5_m_per_s": 5.43, "resistivity_times_mean_free_path_1e-16_ohm_m2": 12.3}, "structure": {"cell": {"a": 7.053}, "sites": [["Y", "4a", 0, 0, 0], ["Sc", "4b", 0.5, 0.5, 0.5], ["Ag", "8c", 0.25, 0.25, 0.25]], "relaxed_in": "r²SCAN", "starting_structure": "a calculated one from the Alexandria database"}, "ground_state": {"method": "r²SCAN", "program": "dft", "energy_above_hull_meV_per_atom": 18, "magnetic_order": "none"}, "notes_on_the_results": {"notes": ["On their own k-mesh, these sums have 0.64 states per eV and atom at the Fermi level.", "The remaining notes are on the crystal's structure and ground state.", "Another structure of this formula, one from Alexandria in space group P4/mmm, lies 10 meV per atom below the crystal."]}, "run_times": {"this_property": ["r²SCAN single point with band energies, 7 runs (4 atoms, 8×8×8 k-mesh): from 10 s (bands at 45 k-points) to 22 s (bands at 511 k-points) on 4 vCPUs (Intel Xeon), summing to 97 s.", "BoltzTraP2, band interpolation and Boltzmann transport, 4 runs (4 atoms, 4 bands): from 8 s (84 irreducible k-points) to 10 s (511 irreducible k-points) on 4 vCPUs (Intel Xeon), summing to 37 s.", "Together these used 8.9 vCPU-minutes."]}}